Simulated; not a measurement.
{"formula": "TlPd3O4", "space_group": "Fm-3m", "property": "spin–orbit splittings at the band edges", "method": {"name": "r²SCAN with spin–orbit coupling", "program": "dft", "known_error": "In our tests on 11 semiconductors with no atom heavier than tellurium, r²SCAN's split-off energies were typically 5% under the measured ones (in Carrier and Wei, arXiv:cond-mat/0403409), while its gaps are usually too narrow, and its spin splittings have had only one test against measurement (Sakano et al., arXiv:1205.3005)."}, "notes": ["The bands, and so the gap, were made self-consistent with spin–orbit coupling, with no atom moved.", "The crystal has an inversion, which with time reversal keeps every level twofold, so no band's spins are split.", "The remaining notes are on the crystal's structure and ground state.", "In our tests on compounds of Rh, Ir, Pd, Pt or Au with oxygen or a halogen, the gap in r²SCAN was typically 30 to 50% narrower than HSE06's, which may itself be too wide.", "With spin–orbit coupling a gap in r²SCAN is usually too narrow, so it needn't be nearer the real one than the gap without."], "structure": {"cell": {"a": 9.621}, "sites": [["Tl", "4a", 0, 0, 0], ["Tl", "4b", 0.5, 0.5, 0.5], ["Pd", "24d", 0, 0.25, 0.25], ["O", "32f", 0.1418, 0.1418, 0.1418]], "relaxed_in": "r²SCAN", "starting_structure": "a calculated one from the Materials Project"}, "values": {"r²SCAN_gap_without_the_coupling_eV": 1.41, "r²SCAN_gap_with_the_coupling_eV": 1.2, "valence_top_at": "Γ", "conduction_bottom_at": "Γ", "valence_spin_splitting_meV": 0, "valence_spin_splitting_coefficient_α_eV_Å": 0, "conduction_spin_splitting_meV": 0, "conduction_spin_splitting_coefficient_α_eV_Å": 0}, "ground_state": {"method": "r²SCAN", "program": "dft", "energy_above_hull_meV_per_atom": 0, "magnetic_order": "none"}, "notes_on_the_results": {"notes": ["Without the coupling, neither edge is a threefold level that lies clear of the other bands, so no split-off energy is given."]}, "run_times": {"this_property": ["r²SCAN+SOC single point with band energies (16 atoms, 4×4×4 k-mesh, with a search for the band edges over many further k-points): 8 s on 16 vCPUs (AMD EPYC)."]}}